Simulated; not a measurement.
{"formula": "Sr5N2Se2", "space_group": "C2/m", "property": "large polarons", "method": {"name": "r²SCAN+rVV10, by Fröhlich's model and Feynman's solution of it, from the band masses, the Born charges and the vibrations at Γ, with the response to a field in r²SCAN", "program": "dft", "known_error": "In our tests on six simple semiconductors and halides, the electrons' coupling lay within 20% of the value that follows from measurements in five (listed by Devreese, arXiv:cond-mat/0004497) and was half of it in CuCl (whose measured phonon we took from memory), and holes, edges of d or f bands and compounds of Pb, Bi or Po weren't tested."}, "notes": ["Spin–orbit coupling is left out. Where an edge is made of the levels of Se, other than s levels, it can change that carrier's mass severalfold, and the other values change with the mass.", "Masses are in electron masses, at the polar phonons' energy from each band edge, and α is the Fröhlich coupling. The model leaves out short-range forces, which can trap a carrier whatever its α.", "Here k is in the reciprocal vectors of the cell that is given."], "caution": "Some of these results are doubtful; see the notes after them.", "structure": {"cell": {"a": 14.124, "b": 5.053, "c": 8.008, "beta": 124.79}, "sites": [["Sr", "2a", 0, 0, 0], ["Sr", "4i", 0.1185, 0, 0.7313], ["Sr", "4i", 0.3494, 0, 0.6105], ["N", "4i", 0.1138, 0, 0.4171], ["Se", "4i", 0.3782, 0, 0.0389]], "relaxed_in": "r²SCAN+rVV10", "starting_structure": "a calculated one from the Alexandria database"}, "values": {"electron_frohlich_coupling": 1.33, "electron_polaron_binding_meV": 46, "electron_polaron_mass_m_e": 0.36, "hole_frohlich_coupling": 3.31, "hole_polaron_binding_meV": 117, "hole_polaron_mass_m_e": 3.5, "mean_longitudinal_polar_phonon_meV": 34}, "ground_state": {"method": "r²SCAN+rVV10", "program": "dft", "energy_above_hull_meV_per_atom": 67, "magnetic_order": "none"}, "notes_on_the_results": {"notes": ["ε∞ is 5.44 and ε₀ is 16.1, and 1/ε∞ − 1/ε₀, as a mean over directions, is 0.120. The longitudinal polar modes that screen most lie between 16 and 51 meV. One mean stands for them only roughly.", "Electrons, at Γ: the conductivity mass is 0.28, and α uses ⟨√m⟩² = 0.29. Summed over the polar modes, α is 1.33, and with a mean phonon of 34 meV the length √(ħ/2mω) is 19.7 Å. The polaron is bound by 46.2 meV, and its mass is 0.36.", "Holes, at the zone-boundary point k = (0, 0, 0.5): the conductivity mass is 1.6, and α uses ⟨√m⟩² = 1.7. Summed over the polar modes, α is 3.31, and with a mean phonon of 34 meV the length √(ħ/2mω) is 8.1 Å. The polaron is bound by 117 meV, and its mass is 3.5. By direction and band, the masses run from about 1.1 to 3.5 or more, so one mass stands for them only roughly.", "With so narrow a calculated gap, ε∞ and a light band's mass can be far off, and the polarons' values with them.", "The remaining notes are on the crystal's structure and ground state.", "At its size, the gap in r²SCAN+rVV10 is typically 20 to 40% too narrow, by our tests, and can be under half the real one."]}, "run_times": {"this_property": ["r²SCAN+rVV10 finite-difference Γ-point phonons with their ground state (9 atoms, 96 k-points): 1.9 min on 16 vCPUs (Intel Xeon).", "r²SCAN DFPT permittivity and Born charges with their ground state (9 atoms, 96 k-points, further k-points of its own for the field's response): 31 s on 16 vCPUs (AMD EPYC).", "r²SCAN+rVV10 single point with band energies, 2 runs (9 atoms, 45 k-points, bands at 105 k-points): 10 to 27 s each on 16 vCPUs (Intel Xeon).", "Together these used 48 vCPU-minutes."]}}